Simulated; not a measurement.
{"material": "amorphous SiO₂/largely crystalline HfO₂ with an oxide layer of 50% Be and 50% Ce", "family": "dipole layers between amorphous silica and largely crystalline hafnia", "design": {"dopant": "Be", "codopant": "Ce", "share": 50}, "added_cations_1e14_per_cm2": {"Be": 3.63, "Ce": 3.63}, "method": "Learned potentials made this structure. NEP89 quenched the two films, and PET-MAD relaxed them, and then, with every mass set to 25 u, melted the middle of the stack at 5000 K, held it at 3200 K for 4.5 ps, cooled it to 1400 K in 9 ps and then to 100 K, and relaxed it. r²SCAN at 500 eV (PAW, Γ point, dipole correction) then relaxed it for up to 12 steps, towards 0.12 eV/Å. Atoms tagged 0 stayed where the potentials put them, and those tagged 2 moved as one body. The undoped stacks' and crystalline oxides' values were calculated beforehand in the DFT code, with the same PAW files. A threshold shift is the vacuum step of a blank, which is the same stack with a layer of HfO₂, less this stack's.", "check_against_measurements": "This method missed its check: for six elements, differences between mean shifts were 0.32 V off, where 0.25 was allowed and predicting no change gives 0.44. That supports a large change's direction, and not its size. The other quantities are unchecked. No measured shift was compared for Be. No measured shift was compared for Ce.", "limits": "There is no silicon channel, gate metal or fixed charge, and the layer was put at the interface by hand. The potentials have no explicit long-range electrostatics. PET-MAD's energies favour large dipoles more than r²SCAN's do, so it probably exaggerates differences between layers. The slab's free faces can set its gap. The melt's height is fixed by an assumed volume for each oxide, which the added thickness mostly repeats.", "note": "This is one small glass. Its step scatters from glass to glass by 0.6 to 1.2 V, depending on the layer, so only the mean of many is a prediction. A state's shares are as the DFT code divides it among the atoms, and another division would give other shares.", "zero_of_the_shifts": "The blank only adds HfO₂ to HfO₂, which should shift nothing, yet its vacuum step lies 0.26 ± 0.05 V from that of the stack with no layer, for an unknown cause. So the zero of these shifts is unsure by about that much, and those from the blank were mostly more negative than the measured ones.", "threshold_shift_of_all_cells_V": {"mean": -0.338, "standard_error": 0.061, "cells": 125, "mean_from_the_stack_with_no_layer": -0.088}, "r2SCAN": {"vacuum_step_hafnia_less_silica_eV": -1.217, "slab_gap_eV": 1.15, "highest_filled_state_shares": {"O": 0.95, "Si": 0.0, "Hf": 0.05, "Ce": 0.0, "Be": 0.0}, "lowest_empty_state_shares": {"O": 0.03, "Si": 0.0, "Hf": 0.0, "Ce": 0.97, "Be": 0.0}, "threshold_shift_V": 0.19, "largest_force_left_eV_per_angstrom": 0.104, "dopants": {"Be": {"effective_coordination_number": 3.16, "oxygen_bond_angstrom": 1.56, "share_of_its_oxygens_on_Si": 0.33, "share_of_its_oxygens_on_Hf": 0.5}, "Ce": {"effective_coordination_number": 4.7, "oxygen_bond_angstrom": 2.223, "share_of_its_oxygens_on_Si": 0.33, "share_of_its_oxygens_on_Hf": 0.5}}, "Si_O_Si_bridges": 44, "oxygens_on_one_Si": 8, "O_O_bonds": 0}, "structure_from_the_learned_potentials": {"cell_angstrom": [10.5, 10.5, 29.0], "elements": "O Si O Si O O O O O O Si O Si O O O O Si O Si O O O Si O O Si O O O O Si Si Si O O Si O Si O O O O O O O Si Si Si O Si O Si Si O Si O O O O Si O Si Si O O O O O O Si O O Hf O O O O O O O Hf O O Hf O O Hf Hf Hf Hf O O O O O Hf O O O O O Hf O Hf Hf Hf O Hf O Hf Hf O O O Hf O Hf Hf O O O O Hf O O O O O O Hf O O Hf O O Hf O O Hf Hf O O O O O O Ce O O O O Be O Ce Be Be Ce O O Be O O Ce", "tags": "10001100010110110101101110011001111100011100111000100111100001000000010011211212221112221112221121211221212112211211211221221222211222112112221111111111111111111111", "positions_angstrom": [[1.356, 2.554, 10.872], [8.499, 0.38, 6.72], [6.005, 5.307, 8.313], [9.253, 5.872, 7.256], [8.128, 4.635, 12.647], [7.101, 3.41, 9.999], [2.183, 1.842, 8.501], [8.112, 10.235, 8.164], [0.698, 2.908, 6.581], [6.359, 8.988, 9.618], [9.8, 2.844, 7.428], [9.709, 5.932, 10.78], [0.961, 1.627, 9.614], [5.594, 0.103, 7.694], [3.002, 3.618, 12.526], [8.688, 1.053, 10.888], [1.512, 9.627, 8.17], [6.466, 8.301, 11.075], [10.091, 1.973, 8.764], [8.932, 7.193, 10.106], [4.514, 4.117, 10.238], [7.318, 10.379, 5.708], [6.346, 0.986, 10.001], [4.092, 4.595, 11.757], [9.621, 5.172, 15.344], [7.854, 5.862, 6.423], [1.434, 7.113, 6.406], [9.834, 10.072, 12.727], [2.781, 8.226, 10.147], [1.994, 0.681, 6.141], [9.397, 4.352, 7.794], [0.162, 6.188, 14.725], [9.715, 10.266, 11.112], [1.432, 3.082, 12.404], [9.868, 0.486, 17.865], [5.011, 7.863, 11.545], [5.011, 2.874, 6.506], [5.503, 6.865, 6.205], [4.252, 7.87, 6.213], [7.441, 7.024, 10.753], [1.684, 5.717, 14.842], [0.584, 0.223, 10.356], [9.069, 6.907, 8.519], [4.816, 9.271, 5.497], [9.402, 8.726, 10.517], [3.299, 6.004, 11.629], [6.809, 3.783, 13.148], [2.5, 8.381, 8.562], [2.096, 2.129, 6.897], [8.59, 2.023, 6.698], [3.418, 7.634, 11.548], [5.71, 4.23, 5.924], [5.738, 3.947, 9.189], [9.569, 5.238, 12.239], [4.054, 6.757, 15.12], [7.325, 1.974, 10.82], [0.256, 4.186, 12.453], [1.685, 7.072, 8.026], [0.053, 6.23, 6.288], [9.991, 10.393, 6.414], [1.025, 9.971, 6.64], [5.452, 4.585, 12.646], [6.66, 10.376, 8.876], [6.28, 5.552, 6.712], [3.852, 8.416, 7.68], [5.303, 1.534, 5.624], [3.381, 3.003, 6.472], [5.571, 2.79, 8.05], [1.128, 8.597, 5.811], [1.241, 2.157, 13.726], [5.718, 0.02, 6.071], [2.946, 6.941, 5.72], [1.251, 0.159, 19.838], [8.227, 9.474, 18.123], [6.451, 9.26, 21.683], [4.769, 5.382, 19.782], [3.046, 0.227, 17.874], [6.448, 4.013, 21.684], [8.154, 5.506, 19.838], [8.201, 3.687, 23.495], [8.2, 8.938, 23.496], [4.698, 5.127, 21.978], [10.056, 5.067, 17.854], [6.709, 3.497, 14.714], [9.825, 1.64, 19.501], [9.949, 9.261, 21.679], [1.207, 1.245, 23.443], [8.199, 10.376, 21.97], [5.797, 7.2, 15.998], [3.029, 1.546, 19.383], [6.52, 6.707, 19.328], [9.952, 1.286, 21.488], [4.701, 1.245, 23.442], [2.947, 4.014, 21.685], [0.085, 7.769, 15.129], [7.239, 7.352, 14.722], [4.701, 10.375, 21.97], [1.145, 7.858, 19.555], [1.198, 3.685, 23.503], [3.341, 0.41, 14.802], [0.842, 2.815, 16.49], [6.45, 6.537, 21.493], [2.949, 7.791, 23.074], [10.0, 8.318, 17.689], [2.949, 2.538, 23.07], [1.364, 4.146, 18.109], [9.95, 2.54, 23.071], [2.92, 5.459, 17.883], [1.288, 9.443, 18.214], [1.195, 8.938, 23.497], [1.2, 5.125, 21.977], [9.884, 6.617, 19.322], [8.68, 2.926, 16.376], [2.952, 1.291, 21.482], [4.768, 2.744, 19.566], [2.944, 6.836, 19.363], [4.695, 3.685, 23.498], [4.74, 9.455, 18.117], [4.686, 4.17, 18.016], [9.953, 4.01, 21.684], [8.193, 1.248, 23.44], [1.208, 5.369, 19.835], [1.206, 6.497, 23.446], [1.198, 10.377, 21.969], [8.248, 0.124, 19.841], [2.954, 6.541, 21.49], [2.948, 9.265, 21.688], [9.949, 6.537, 21.493], [8.202, 6.497, 23.448], [6.17, 2.914, 17.401], [6.496, 1.691, 19.275], [6.448, 1.287, 21.484], [4.701, 8.934, 23.496], [6.451, 7.789, 23.075], [4.754, 7.93, 19.48], [6.493, 0.184, 17.917], [9.95, 7.793, 23.072], [1.018, 9.875, 16.155], [3.065, 2.88, 17.773], [6.448, 2.54, 23.068], [8.202, 5.127, 21.975], [4.7, 6.494, 23.452], [5.958, 5.758, 17.483], [1.108, 2.67, 19.431], [8.211, 2.687, 19.398], [6.896, 2.349, 12.336], [2.892, 8.238, 17.761], [10.044, 1.332, 15.687], [9.97, 6.493, 13.216], [8.878, 9.759, 15.754], [2.779, 8.343, 12.854], [6.612, 8.169, 17.692], [9.414, 4.343, 16.559], [7.145, 9.153, 12.268], [8.607, 8.56, 13.729], [7.113, 3.104, 16.143], [3.154, 5.518, 15.206], [2.863, 8.778, 14.967], [3.818, 4.176, 15.675], [4.831, 8.993, 16.071], [10.223, 8.849, 16.157], [4.682, 0.194, 19.832], [8.27, 7.952, 19.494], [2.967, 2.308, 15.33]]}, "structure_after_r2SCAN": {"cell_angstrom": [10.5, 10.5, 29.0], "elements": "O Si O Si O O O O O O Si O Si O O O O Si O Si O O O Si O O Si O O O O Si Si Si O O Si O Si O O O O O O O Si Si Si O Si O Si Si O Si O O O O Si O Si Si O O O O O O Si O O Hf O O O O O O O Hf O O Hf O O Hf Hf Hf Hf O O O O O Hf O O O O O Hf O Hf Hf Hf O Hf O Hf Hf O O O Hf O Hf Hf O O O O Hf O O O O O O Hf O O Hf O O Hf O O Hf Hf O O O O O O Ce O O O O Be O Ce Be Be Ce O O Be O O Ce", "tags": "10001100010110110101101110011001111100011100111000100111100001000000010011211212221112221112221121211221212112211211211221221222211222112112221111111111111111111111", "positions_angstrom": [[1.365, 2.663, 10.805], [8.499, 0.38, 6.72], [6.005, 5.307, 8.313], [9.253, 5.872, 7.256], [8.247, 4.728, 12.502], [7.107, 3.422, 9.976], [2.183, 1.842, 8.501], [8.112, 10.235, 8.164], [0.698, 2.908, 6.581], [6.366, 8.97, 9.587], [9.8, 2.844, 7.428], [9.824, 5.982, 10.677], [0.979, 1.676, 9.594], [5.594, 0.103, 7.694], [3.075, 3.656, 12.501], [8.748, 1.106, 10.819], [1.512, 9.627, 8.17], [6.524, 8.369, 11.074], [10.091, 1.973, 8.764], [9.001, 7.249, 10.088], [4.498, 4.122, 10.209], [7.318, 10.379, 5.708], [6.373, 0.98, 10.017], [4.152, 4.649, 11.718], [9.697, 5.394, 15.096], [7.854, 5.862, 6.423], [1.434, 7.113, 6.406], [9.948, 10.225, 12.661], [2.838, 8.235, 10.125], [1.994, 0.681, 6.141], [9.397, 4.352, 7.794], [0.303, 6.396, 14.556], [9.784, 10.338, 11.046], [1.491, 3.168, 12.325], [10.16, 0.799, 17.561], [5.082, 7.902, 11.569], [5.011, 2.874, 6.506], [5.503, 6.865, 6.205], [4.252, 7.87, 6.213], [7.551, 7.112, 10.83], [1.794, 5.851, 14.782], [0.674, 0.274, 10.341], [9.069, 6.907, 8.519], [4.816, 9.271, 5.497], [9.485, 8.784, 10.49], [3.358, 6.054, 11.628], [6.933, 3.894, 13.019], [2.5, 8.381, 8.562], [2.096, 2.129, 6.897], [8.59, 2.023, 6.698], [3.486, 7.682, 11.521], [5.71, 4.23, 5.924], [5.738, 3.947, 9.189], [9.689, 5.351, 12.155], [4.168, 7.085, 14.947], [7.366, 1.992, 10.784], [0.377, 4.318, 12.429], [1.685, 7.072, 8.026], [0.053, 6.23, 6.288], [9.991, 10.393, 6.414], [1.025, 9.971, 6.64], [5.55, 4.651, 12.531], [6.66, 10.376, 8.876], [6.28, 5.552, 6.712], [3.852, 8.416, 7.68], [5.303, 1.534, 5.624], [3.381, 3.003, 6.472], [5.571, 2.79, 8.05], [1.128, 8.597, 5.811], [1.266, 2.212, 13.61], [5.718, 0.02, 6.071], [2.946, 6.941, 5.72], [1.531, 0.557, 19.502], [8.454, 9.823, 17.783], [6.711, 9.667, 21.338], [5.008, 5.779, 19.463], [3.282, 0.612, 17.489], [6.709, 4.421, 21.339], [8.414, 5.897, 19.488], [8.462, 4.094, 23.15], [8.461, 9.346, 23.151], [4.959, 5.535, 21.633], [10.29, 5.388, 17.549], [6.867, 3.661, 14.581], [10.054, 2.035, 19.162], [10.21, 9.669, 21.335], [1.468, 1.652, 23.098], [8.46, 10.784, 21.625], [5.962, 7.487, 15.735], [3.258, 1.915, 19.05], [6.778, 7.081, 19.0], [10.213, 1.694, 21.144], [4.962, 1.652, 23.097], [3.207, 4.422, 21.34], [0.214, 7.972, 14.931], [7.351, 7.409, 14.417], [4.961, 10.782, 21.626], [1.426, 8.268, 19.267], [1.458, 4.092, 23.158], [3.589, 0.755, 14.463], [1.087, 3.059, 16.21], [6.71, 6.945, 21.148], [3.21, 8.198, 22.729], [10.266, 8.622, 17.431], [3.209, 2.946, 22.725], [1.607, 4.529, 17.78], [10.21, 2.948, 22.726], [3.182, 5.832, 17.54], [1.511, 9.812, 17.917], [1.456, 9.346, 23.152], [1.46, 5.533, 21.632], [10.133, 7.004, 18.991], [8.909, 3.159, 16.199], [3.212, 1.699, 21.138], [4.989, 3.119, 19.296], [3.196, 7.223, 19.023], [4.956, 4.093, 23.153], [4.992, 9.843, 17.777], [4.93, 4.525, 17.759], [10.213, 4.418, 21.339], [8.453, 1.656, 23.095], [1.476, 5.772, 19.475], [1.466, 6.905, 23.102], [1.459, 10.785, 21.624], [8.496, 0.523, 19.49], [3.215, 6.948, 21.145], [3.208, 9.673, 21.343], [10.21, 6.944, 21.148], [8.462, 6.904, 23.103], [6.399, 3.236, 17.186], [6.736, 2.052, 18.971], [6.708, 1.695, 21.139], [4.961, 9.342, 23.151], [6.711, 8.196, 22.73], [4.994, 8.318, 19.12], [6.738, 0.538, 17.584], [10.21, 8.201, 22.727], [1.195, 10.164, 15.815], [3.305, 3.258, 17.473], [6.708, 2.947, 22.723], [8.462, 5.534, 21.63], [4.96, 6.902, 23.107], [6.207, 6.078, 17.186], [1.341, 3.066, 19.102], [8.445, 3.075, 19.097], [7.01, 2.407, 12.308], [3.118, 8.618, 17.399], [10.272, 1.593, 15.394], [10.134, 6.665, 13.031], [9.037, 9.963, 15.569], [2.808, 8.459, 12.76], [6.847, 8.508, 17.355], [9.585, 4.605, 16.342], [7.203, 9.331, 12.174], [8.741, 8.692, 13.561], [7.353, 3.342, 15.969], [3.299, 5.828, 15.073], [3.094, 9.154, 14.777], [4.068, 4.486, 15.385], [5.09, 9.352, 15.726], [10.419, 9.114, 15.899], [4.924, 0.574, 19.474], [8.502, 8.337, 19.175], [3.205, 2.62, 15.112]]}, "run_times": ["melt and quench of 2 cells with the learned potential PET-MAD, 64 runs (164 atoms): 2,115 to 5,025 s each on 4 vCPUs (AMD EPYC, Intel Xeon).", "r²SCAN relaxation, 128 runs (164 atoms): 393 to 2,494 s each on 16 vCPUs (AMD EPYC, Intel Xeon).", "HSE06 single point, 4 runs (164 atoms): 397 to 763 s each on 16 vCPUs (AMD EPYC)."]}